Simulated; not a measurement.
{"formula": "LaMgGeH", "space_group": "P4/nmm", "property": "orbital make-up of the electronic states", "method": {"name": "r²SCAN, with Löwdin's projections of the states", "program": "our DFT code", "known_error": "In our tests on 61 crystals, our DFT code and VASP agreed within 0.05 eV on a centre and 1 point on a share nine times in ten, but another choice of orbitals often changes a share by 10 to 60% of itself, and typically moves a centre by 0.1 eV, or by 0.3 for an early metal's d and 0.7 for a metal's p."}, "notes": ["Our DFT code projects the states on free atoms' orbitals, made orthogonal by Löwdin's method, and our own script averages over energy, so counts and shares are approximate.", "A shell's centre is the mean energy of the middle 80% of its filled states, over all its element's atoms, and its marks are the means around their 10% and 90% points. Its count includes its share of the bonds, so a formally empty shell has one too.", "Energies are from the Fermi level, and states are counted down to −12 eV, or −17 for La 5d, Ge 4s and Ge 4p. A shell may have gaps between its marks, so its centre is a mean and needn't be a level. Weight in a distant band can pull a mark far out, and the centre too.", "Densities of states are of both spins, and are converged to about 5%, except beside narrow peaks and in dips. Those at the Fermi level are averaged over about 0.1 eV, so beside a steep edge they take in its tail.", "The rest of the states lies in shells that aren't named, such as most elements' outer s, or in no orbital, as between the atoms. Most metals' empty p shells aren't projected on, so their neighbours' counts and shares take in part of that weight.", "The d shell of La is wide enough to take in part of the neighbours' states, so its weight in the filled states and at the Fermi level can be too high.", "The f shell of La is empty in the free atom, so its count is mixed in from other states, and its weight in the filled states and at the Fermi level depends much on the projection."], "caution": "The crystal's structure or ground state is in some doubt; see the notes after the results.", "values": {"filled_shells": {"La 5d": {"electrons_per_atom": 2.0, "centre_eV": -3.31, "lower_mark_eV": -6.7, "upper_mark_eV": -1.4}, "La 4f": {"electrons_per_atom": 0.2, "centre_eV": -2.2, "lower_mark_eV": -5.0, "upper_mark_eV": -0.7}, "Ge 4s": {"electrons_per_atom": 1.5, "centre_eV": -8.71, "lower_mark_eV": -9.4, "upper_mark_eV": -6.1}, "Ge 4p": {"electrons_per_atom": 3.7, "centre_eV": -2.36, "lower_mark_eV": -4.3, "upper_mark_eV": -1.1}, "H 1s": {"electrons_per_atom": 1.1, "centre_eV": -4.74, "lower_mark_eV": -5.3, "upper_mark_eV": -2.9}}, "states_at_the_fermi_level_per_eV_per_atom": 0.028, "mean_states_per_eV_per_atom_in_ranges_from_the_fermi_level": {"−1.5 to 0 eV": 0.18, "−0.3 to 0 eV": 0.021, "0 to 0.3 eV": 0.12, "0 to 1.5 eV": 0.68}, "shares_at_the_fermi_level_percent": {"La 5d": 36, "Ge 4p": 32, "La 4f": 10, "H 1s": 7, "Ge 4s": 1, "the rest": 14}, "states_at_the_fermi_level_per_eV_per_atom_of_its_element": {"La 5d": 0.041, "La 4f": 0.011, "Ge 4s": 0.001, "Ge 4p": 0.036, "H 1s": 0.008}}, "structure": {"origin_choice": 2, "cell": {"a": 4.326, "c": 8.122}, "sites": [["La", "2c", 0.25, 0.25, 0.357], ["Mg", "2a", 0.75, 0.25, 0], ["Ge", "2c", 0.25, 0.25, 0.7897], ["H", "2b", 0.75, 0.25, 0.5]], "relaxed_in": "r²SCAN", "starting_structure": "a calculated one from the Alexandria database"}, "ground_state": {"method": "r²SCAN", "program": "our DFT code", "energy_above_hull_meV_per_atom": 0, "magnetic_order": "none"}, "notes_on_the_results": {"notes": ["Within 1.5 eV of the Fermi level the density of states, per eV and atom and averaged over about 0.1 eV, is highest (1.78) at the upper end of that range. Within 1.5 eV of the Fermi level it is lowest (0.016) at −0.05 eV.", "The remaining notes are on the crystal's structure and ground state.", "The ground state's bands, in r²SCAN, touch or overlap only slightly, and that functional can close a real gap."]}, "run_times": {"this_property": ["Our DFT code, r²SCAN single point with density of states (8 atoms, 196 k-points, 1,800-point k-mesh for the density of states): 41 s on 4 vCPUs (Intel Xeon)."]}}